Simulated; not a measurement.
{"formula": "WO3", "space_group": "P-1", "property": "Bader charges", "method": {"name": "r²SCAN, with Bader's analysis of the density", "program": "our DFT code", "known_error": "In our tests on over 100 crystals, our DFT code's and VASP's mean charges of an element differed by 0.01 e in the median, and by about 0.3 e at most, in perchlorates, where our DFT code's match a calculation with all the electrons."}, "notes": ["Sites are numbered by element in the order of the structure's list, and are given only where an element's atoms differ by 0.05 e or more.", "A Bader charge is not an oxidation state: in a salt it's usually smaller, and in an alloy it also counts how the atoms share the space.", "Our own script averages the atoms' charges, and gives any maximum of the density on a bond between two like atoms of a non-metal or metalloid to those atoms.", "The values leave out spin–orbit coupling.", "The remaining notes are on the crystal's structure and ground state.", "The gap in r²SCAN is typically 20 to 30% too narrow, by our tests."], "structure": {"cell": {"a": 7.361, "b": 7.525, "c": 7.734, "alpha": 89.02, "beta": 89.31, "gamma": 89.33}, "sites": [["W", "2i", 0.2429, 0.022, 0.284], ["W", "2i", 0.2488, 0.5244, 0.2167], ["W", "2i", 0.2514, 0.5292, 0.7192], ["W", "2i", 0.257, 0.0267, 0.7815], ["O", "2i", -0.0001, 0.9667, 0.2828], ["O", "2i", 0.0019, 0.4663, 0.7805], ["O", "2i", 0.2178, 0.5351, 0.4947], ["O", "2i", 0.2154, 0.0342, 1.0052], ["O", "2i", 0.2169, 0.2586, 0.276], ["O", "2i", 0.214, 0.7588, 0.7693], ["O", "2i", 0.2855, 0.7589, 0.2246], ["O", "2i", 0.2835, 0.2585, 0.731], ["O", "2i", 0.2823, 0.488, 0.9947], ["O", "2i", 0.2843, 0.9871, 0.5054], ["O", "2i", 0.4979, 0.4655, 0.282], ["O", "2i", 0.4996, 0.0331, 0.2153]], "relaxed_in": "r²SCAN", "starting_structure": "a measured one from the Crystallography Open Database"}, "values": {"mean_charges_e": {"W": 3.18, "O": -1.06}, "charges_of_unlike_sites_e": {"O1": -1.09, "O2": -1.09, "O3": -1.03, "O4": -1.02, "O5": -1.06, "O6": -1.07, "O7": -1.06, "O8": -1.07, "O9": -1.03, "O10": -1.03, "O11": -1.09, "O12": -1.09}, "mean_basin_volumes_Å3": {"W": 9.0, "O": 14.6}}, "ground_state": {"method": "r²SCAN", "program": "our DFT code", "energy_above_hull_meV_per_atom": 0, "magnetic_order": "none"}, "run_times": {"this_property": ["Our DFT code, r²SCAN single point with Bader charges (32 atoms, 96 k-points): 29 s on 16 vCPUs (AMD EPYC)."]}}